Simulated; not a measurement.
{"formula": "Pb2(BO3)Br", "space_group": "P321", "property": "point defect", "of": {"defect": "B vacancy"}, "method": {"name": "r²SCAN supercell at one k-point, searched from several starting structures in PBEsol, corrected for its size, and set against HSE06's band edges", "program": "VASP 6.6.1, with our DFT code for the band edges and the permittivity, and pydefect 0.10.1 for the correction", "known_error": "This sort of defect wasn't checked systematically, but donors' levels deeper than 0.1 eV were 0.4 eV from measured ones on average, and anion vacancies' 0.6 eV, and localised holes were up to 0.8 eV too deep; formation energies were 0.5 eV off for Schottky and Frenkel pairs, nearly all in halides, and a like calculation of neutral oxygen vacancies was 0.8 eV off."}, "notes": ["Charges from +3 to −3 were calculated, in a supercell of 56 atoms whose images lie 10.0 Å apart. There, at one mean-value k-point, away from Γ, VASP relaxed 34 defect structures with PBEsol, and then, with r²SCAN, the best at each charge that the defect held. A relaxation stops, often at its first step in the second functional, once it is predicted to gain under 4 meV more in the first or 8 meV in the second, and that gain is counted. One that runs out of steps may have up to 50 meV left. The size correction (after Kumagai and Oba) uses a static permittivity of 10.9 to 14.5 by axis.", "At a charge of −1 or above, the vacancy's holes can bond the anions around it in many ways. So further starting structures brought those anions together, or moved one towards the empty site. The most promising new structures, if any, were also relaxed in r²SCAN, and count where it finds them clearly lower. A still lower one isn't ruled out.", "The remaining notes are on the crystal's structure and ground state.", "The gap in r²SCAN is typically 20 to 30% too narrow, by our tests.", "With spin–orbit coupling a gap in r²SCAN is usually too narrow, so it needn't be nearer the real one than the gap without."], "caution": "Some of these results are doubtful; see the notes after them.", "values": {"host_band_gap_eV": 4.29, "stable_charges": [2, 1, -1, -2, -3], "further_charges_may_be_stable": true, "transition_levels": [{"charges": "+2/+1", "above_valence_band_eV": 0.57, "below_conduction_band_eV": 3.72}, {"charges": "+1/-1", "above_valence_band_eV": 1.19, "below_conduction_band_eV": 3.09}, {"charges": "-1/-2", "above_valence_band_eV": null, "below_conduction_band_eV": null}, {"charges": "-2/-3", "above_valence_band_eV": 2.23, "below_conduction_band_eV": 2.05, "kind": "hole localised at the defect"}], "formation_energy_with_fermi_level_at_valence_band_top_eV": {"+2": 2.0, "+1": 2.57, "0": 3.76, "-1": 4.95, "-2": 6.72, "-3": 8.96}, "formation_energy_with_fermi_level_in_mid_gap_eV": 2.44, "growth_for_these_energies": {"favours_the_defect": "most", "chemical_potentials_from_elements_at_0_K_eV": {"B": -5.2}, "in_equilibrium_with": ["O₂ gas at 1000 K and 1 bar", "solid Pb₃O₂Br₂ from the Materials Project", "solid Pb₁₃O₁₀Br₆ from the Materials Project"]}, "opposite_growth": {"chemical_potentials_from_elements_at_0_K_eV": {"B": -2.3}, "in_equilibrium_with": ["elemental Pb", "solid Pb₂B₅O₉Br from the Materials Project", "solid PbBr₂ from the Materials Project"], "adds_to_formation_energy_eV": 2.9}, "unpaired_electrons": {"+2": 1, "+1": 0, "-1": 0, "-2": 1, "-3": 0}, "capture_of_a_carrier": {"charge_before": -2, "captures": "electron", "zero_phonon_line_eV": 2.05, "relaxation_energy_eV": 0.99, "mean_phonon_energy_meV": 29, "huang_rhys_factor": 33.6, "classical_barrier_to_nonradiative_capture_eV": 0.28, "emission_peak_if_radiative_eV": 1.06, "emission_width_at_300_K_eV": 0.56}}, "structure": {"cell": {"a": 4.99, "c": 6.79}, "sites": [["Pb", "2d", "1/3", "2/3", 0.21], ["B", "1a", 0, 0, 0], ["O", "3e", 0.7238, 0, 0], ["Br", "1b", 0, 0, 0.5]], "relaxed_in": "r²SCAN", "starting_structure": "a calculated one from the Open Quantum Materials Database"}, "ground_state": {"method": "r²SCAN", "program": "our DFT code", "energy_above_hull_meV_per_atom": 0, "magnetic_order": "none"}, "notes_on_the_results": {"notes": ["Aligned by the mean electrostatic potential, HSE06's valence-band top lies 0.37 eV below r²SCAN's, and its conduction-band bottom 0.21 eV above r²SCAN's, whose gap is 3.70 eV with the supercell's settings. These values leave out spin–orbit coupling, which narrows the ground state's gap by 0.37 eV. Unless it is said below, a deep level stays put while those edges move, so its depth changes by that edge's shift.", "The level (+1/−1) takes more than one electron at once, but there the charge 0 lies 0.00 eV higher, so near that a negative U isn't shown. The level (−1/−2) isn't settled, since if the localised hole comes out too deep, it comes out too near the valence band. The crossing (−1/−3) doesn't depend on that, and lies 2.01 eV above the valence-band top. At the level (−2/−3) the hole is localised on a single O (one with 3 Pb neighbours). Its energy is taken from the orbital that it empties, in the distorted cell with that orbital filled, since r²SCAN would spread it out, and moves with the valence-band top from r²SCAN to HSE06.", "At a charge of −3, one O atom nearby moves 1.4 Å away from the site, and then has 3 Pb at 2.16 to 2.43 Å, while 2 other O atoms move 0.9 Å. At a charge of −1, one O atom nearby moves 1.2 Å away from the site, and then has 3 Pb at 2.19 to 2.24 Å, and two O have formed a bond of 1.48 Å. At a charge of +1, one O atom nearby moves 1.1 Å, into the empty site, and then has 2 O at 1.45 Å, while one other O atom moves 0.7 Å. At a charge of +2, with one unpaired electron and 86% of the atoms' spin on three O, one O atom nearby moves 1.3 Å, into the empty site, and then has 2 O at 1.36 Å. At a charge of −2 the defect has the localised hole. 78% of its orbital is on one O, with 6% on another O nearby. The first O's 3 bonds to Pb, of 2.16 to 2.52 Å, lengthen by between 0.05 and 0.64 Å. The O moves 0.39 Å relative to those neighbours.", "At a charge of −2 the defect can capture an electron from the conduction-band bottom, which frees 2.05 eV. The atoms then move, by 8.6 amu^½ Å in mass-weighted distance, and give 0.99 eV to phonons, so the emission peaks at 1.06 eV. Of that relaxation, 0.24 eV is the correction for the cell's size, mostly for the ions' polarisation beyond it. The motion and its forces are only those within the cell. By the forces that set off that motion, the phonons' mean energy is 29 meV, and so the Huang–Rhys factor is 34. That makes the band 0.40 eV wide at half its height in the cold, and 0.56 eV at 300 K. The two states' parabolas cross 0.28 eV up, which is the classical barrier to capture without light. Any error in HSE06's gap passes into these energies. Stiff modes rule the phonons' mean energy, so the Huang–Rhys factor is a lower bound. The electron is taken from its band's edge, though by this method it first traps itself in this crystal, by 0.35 eV, which would lower the zero-phonon line by as much. In our tests in GaN, this method's emission peaks were 0.15 to 0.9 eV too low.", "By this method a hole also traps itself in the perfect crystal, by 0.38 eV, so no more than the rest of its depth binds it to the defect.", "These numbers aren't settled, and are only for information. Counted from the valence-band top, the runs put the level (−1/−2) at 1.77 eV.", "Br₂ and O₂ are taken as no richer than at 1000 K and 1 bar, and all else is at 0 K. With the Fermi level less than 1.30 eV below the conduction-band bottom its energy is below zero, so it would form until it had pushed the Fermi level back.", "The size correction reaches 1.7 eV, so the energy at a charge of −3 is less sure. The charge −2 is stable by only 0.23 eV, which is within this method's error, so it may not be stable at all. Only the nearest neighbours are listed, so longer bonds may be left out. In such a compound of Pb, HSE06's gap may be too wide as well as too narrow, and the levels' depths err with it. The edges' error also passes into the formation energies of charged states, and of those with a shallow or localised carrier."]}, "run_times": {"this_property": ["Our DFT code, r²SCAN single point, 2 runs (7 atoms): 6 s (100 k-points) and 17 s (288 k-points) on 4 vCPUs.", "Our DFT code, HSE06 single point with band energies (7 atoms, 36 k-points, bands at 1 k-point): 14 s on 16 vCPUs (AMD EPYC).", "Our DFT code, r²SCAN single point with band energies (7 atoms, 144 k-points, bands at 4 k-points): 11 s on 4 vCPUs (Intel Xeon).", "Our DFT code, r²SCAN DFPT Γ-point phonons, permittivity and Born charges with their ground state (7 atoms, 100 k-points, further k-points of its own for the field's response): 33 s on 16 vCPUs (Intel Xeon).", "pydefect, finite-size charge corrections, 48 runs: 2 to 7 s each on 4 vCPUs, summing to 2.2 min.", "Its runs, timed or not, include those on the perfect crystal, and any on an element, but not those behind its hull of competing phases."]}}